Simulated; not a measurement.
{"formula": "LaGa3SnS7", "space_group": "P2_1/c", "property": "refractive index and optical absorption", "method": {"name": "r²SCAN by independent particles, moved to HSE06's gap, without excitons, local fields, phonons or spin–orbit coupling", "program": "dft", "known_error": "In our tests on 54 crystals with direct gaps over 1.2 eV, it missed the refractive index measured below the gap by 3% on average, while Abbe numbers were about a quarter too high, and absorption near the edge was often only half the measured."}, "notes": ["r²SCAN misplaces the f levels of La, so the transitions from or to them are unreliable.", "The onsets share the error of HSE06's gap. In our tests on 150 semiconductors to which it gave 1 to 4 eV, HSE06 missed the measured gap by 0.3 eV on average, and was up to about 1 eV too narrow in ionic ones.", "Coordinates of k are in the reciprocal axes of the conventional cell.", "The remaining notes are on the crystal's structure and ground state.", "The gap in r²SCAN is typically 20 to 30% too narrow, by our tests."], "structure": {"cell": {"a": 11.426, "b": 9.694, "c": 12.269, "beta": 121.35}, "sites": [["La", "4e", 0.0766, 0.0084, 0.2388], ["Ga", "4e", 0.0916, 0.7139, 0.0371], ["Ga", "4e", 0.2781, 0.117, 0.643], ["Ga", "4e", 0.3724, 0.0304, 0.1544], ["Sn", "4e", 0.4479, 0.7211, 0.9764], ["S", "4e", 0.084, 0.7079, 0.2133], ["S", "4e", 0.1006, 0.189, 0.6628], ["S", "4e", 0.1545, 0.5609, 0.5301], ["S", "4e", 0.2374, 0.5713, 0.0177], ["S", "4e", 0.3257, 0.226, 0.0353], ["S", "4e", 0.379, 0.0472, 0.3408], ["S", "4e", 0.4461, 0.0638, 0.8447]], "relaxed_in": "r²SCAN", "starting_structure": "a calculated one from the Open Quantum Materials Database"}, "values": {"refractive_index_at_long_wavelengths": 2.47, "electronic_permittivity": 6.09, "refractive_index_at_589_nm": 2.63, "refractive_index_at_589_nm_by_polarisation": {"at 55° from c": 2.59, "along b": 2.63, "at 23° from a": 2.66}, "birefringence_at_long_wavelengths": 0.057, "birefringence_at_589_nm": 0.067, "abbe_number": 12, "onset_of_direct_absorption_at_1_per_μm_eV": 3.14, "onset_above_band_gap_eV": 0.1, "onset_of_direct_absorption_at_10_per_μm_eV": 3.46, "direct_absorption_at_589_nm_per_μm": 0, "efficiency_of_an_ideal_solar_cell_0.5_μm_thick_by_direct_absorption_percent": 3.2}, "ground_state": {"method": "r²SCAN", "program": "dft", "energy_above_hull_meV_per_atom": 4, "magnetic_order": "none"}, "notes_on_the_results": {"notes": ["Every transition is moved up by 0.49 eV, which makes the least direct gap 3.04 eV, as in HSE06. That is also its band gap.", "The transition across r²SCAN's least direct gap, at the zone-boundary point k = (0.5, 0, 0), is forbidden or nearly so: its Kane energy 2|p|²/m is under 0.01 eV. The first transition at that point whose mean Kane energy is 1 eV or more lies 1.00 eV higher.", "Some polarisation reaches 1 per μm at 3.12 eV, and at 3.22 eV all of them do, a spread of 0.10 eV. The first polarisation lies at 49° from a and the last at 24° from c, 84° apart.", "Up to 10 eV, the mean ε₂, smoothed by 0.1 eV, has a peak of 9.7 at 5.6 eV.", "Sunlight (AM1.5G) offers 1.6 mA/cm² above the band gap of 3.04 eV, of which a film 500 nm thick on a mirror, with no reflection at its front, absorbs 1.3. With only the radiative loss of a perfect absorber with that gap, a film's efficiency would be 3.2%."]}, "run_times": {"this_property": ["HSE06 single point with band energies (48 atoms, 6 k-points, bands at 6 k-points): 49 s on 32 vCPUs (AMD EPYC).", "r²SCAN single point with independent-particle optics (48 atoms, 16 k-points, 8-point k-mesh for the optics, 472 bands, k·p interpolation between the k-points): 94 s on 16 vCPUs (AMD EPYC).", "r²SCAN single point with independent-particle optics (48 atoms, 16 k-points, 1 k-point for the optics, 142 empty bands): 52 s on 16 vCPUs (AMD EPYC).", "Together these used 65 vCPU-minutes."]}}